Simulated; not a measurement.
{"formula": "NaNO2", "space_group": "Imm2", "property": "the optical frequencies, with the atoms that move in each", "method": {"name": "lattice dynamics at Γ, starting from the crystal as relaxed in vdW-DF-cx", "program": "VASP 6.6.1", "run_in": "vdW-DF-cx", "as_run": ["VASP calculated the vibrations at Γ from displacements in vdW-DF-cx, for the relaxed crystal."], "in_general": "The harmonic frequencies at the zone centre of the primitive cell are calculated in the ground state's own method and magnetic order, for a metal or an insulator. They leave out the longitudinal shift, anharmonicity and the rest of the zone, so they can't show that a crystal is stable. Against 15 or more crystals' measurements, r²SCAN's and HSE06's highest frequency was typically 2 or 3% off, more if soft. Our DFT code gives the force constants, or VASP the forces on displaced atoms, from which our own scripts take them. The scripts impose the crystal's symmetry and the acoustic sum rule, and find the modes."}, "notes": ["VASP calculated the vibrations at Γ from displacements in vdW-DF-cx, for the relaxed crystal."], "structure": {"cell": {"a": 3.58, "b": 5.467, "c": 5.594}, "sites": [["Na", "2a", 0, 0, 0], ["N", "2a", 0, 0, 0.4635], ["O", "4d", 0, 0.1947, 0.5864]], "relaxed_in": "vdW-DF-cx", "starting_structure": "a measured one from the Crystallography Open Database"}, "values": {"lowest_optical_vibration_at_Γ_in_cm⁻¹": 129, "highest_vibration_at_Γ_without_the_longitudinal_shift_in_cm⁻¹": 1316}, "notes_on_the_results": {"notes": ["Optical vibrations at Γ in cm⁻¹, each with the element that has the largest share of its kinetic energy: 129 (100% O), 151 (62% Na), 154 (60% O), 195 (57% O), 203 (67% Na), 245 (52% N), 811 (82% O), 1201 (64% N), 1316 (53% N). In a polar crystal these are the transverse frequencies.", "Each element's frequency in cm⁻¹, if one of its atoms moved in every primitive cell, all in step, with the other atoms held, as a root mean square over sites and directions: Na 150, N 815 and O 574. That leaves out the forces between an atom and its own copies, the nearest 3.6 Å away, so an atom that moved alone could be far faster. The root mean square of all the frequencies at Γ, with the three acoustic ones as zero, is 580 cm⁻¹."]}, "run_times": {"this_calculation": ["VASP, vdW-DF-cx forces in one displaced cell for Γ phonons, 10 runs (4 atoms, 256 k-points): 25 to 51 s each on 16 vCPUs, summing to 6.2 min."]}}